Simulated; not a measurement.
{"formula": "Cu3SbSe4", "space_group": "I-42m", "property": "dilute substitutional solute", "of": {"solute": "C", "on_the_site_of": "Se"}, "method": {"name": "r²SCAN supercell, relaxed in a fixed cell and corrected for its strain", "program": "dft", "known_error": "In pure non-magnetic metals, plain r²SCAN missed 22 measured heats of solution by 0.13 eV on average and up to 0.5, 32 changes of volume by 0.6 Å³ and up to 3.8, with transition metals' the worst, and 18 bindings with a vacancy by 0.07 eV and up to 0.2, and all three heats at saturation were 0.3 to 0.7 eV too high; no compound was checked."}, "notes": ["One atom of C took the place of one of Se in a supercell of 48 atoms that repeats every 10.6 Å, and the atoms were relaxed in the fixed cell.", "The values leave out spin–orbit coupling.", "The remaining notes are on the crystal's structure and ground state.", "r²SCAN puts Cu's and Ag's filled d levels too high, so such a compound's gap is typically 0.6 to 1.1 eV too narrow, and can close."], "caution": "The crystal's structure or ground state is in some doubt; see the notes after the results.", "structure": {"cell": {"a": 5.665, "c": 11.284}, "sites": [["Cu", "2a", 0, 0, 0], ["Cu", "4d", 0, 0.5, 0.25], ["Sb", "2b", 0, 0, 0.5], ["Se", "8i", 0.2343, 0.2343, 0.1336]], "relaxed_in": "r²SCAN", "starting_structure": "a measured one from the Crystallography Open Database"}, "values": {"replaces": "Se", "heat_of_solution_from_its_element_eV": 3.23, "chemical_potential_of_the_replaced_atom_for_that_heat_from_its_element_eV": -0.34, "heat_of_solution_at_saturation_eV": 3.23, "change_of_volume_Å3_per_solute_atom": -26.3}, "ground_state": {"method": "r²SCAN", "program": "dft", "energy_above_hull_meV_per_atom": 0, "magnetic_order": "none"}, "notes_on_the_results": {"notes": ["Its heat of solution on Se is 3.23 eV, counted from graphite (space group P6_3/mmc). That is for the growth of the host that favours the solute most, with a chemical potential, counted from the element at 0 K, of −0.34 eV for Se, in equilibrium with solid CuSbSe₂ from the Materials Project and solid Cu₃Se₂ from the Materials Project. None of the compounds of C that were calculated would form first in that growth, so the heat at saturation is the same. The higher the heat at saturation, the less dissolves there. The other elements' sites weren't calculated, and may be cheaper.", "Relaxing moves the nearest atoms: 3 Cu by 0.54 Å inwards on average; 1 Sb by 0.31 Å inwards. The C ends 0.18 Å off the site, and as nearest neighbours has 3 Cu at 1.92 Å and 1 Sb at 2.12 Å. By the cell's stress and the host's bulk modulus, each atom of C would shrink the crystal by 26.3 Å³, or 116% of a mean atom's volume. For the fixed cell's strain, 0.09 eV has been taken off its energy there. For a large misfit, larger cells changed the heats by up to 0.2 eV in our three tests, and may change them by more. This state has no moments, and no run started with one on the solute.", "No site between the atoms was calculated. The cell was relaxed again after the C had been pushed 0.3 Å off its place, so that no symmetry could hold it. That gained no more than 0.02 eV. A lower form may still have been missed. Zero-point motion and the entropy of vibrations are left out.", "The remaining notes are on the crystal's structure and ground state.", "Learned potentials relaxed some other structures of this formula and put them higher, and DFT didn't calculate them, so one may still be lower."]}, "run_times": {"this_property": ["Choice of a supercell: 3 s on 16 vCPUs (AMD EPYC).", "r²SCAN single point (8 atoms, 900 k-points): 46 s on 16 vCPUs (AMD EPYC).", "r²SCAN single point, 4 runs: from 46 s (8 atoms, 900 k-points) to 4.2 min (48 atoms, 150 k-points) on 16 vCPUs (AMD EPYC), summing to 8.3 min.", "r²SCAN relaxation in a fixed cell, 3 runs (48 atoms, 3×3×3 k-mesh): from 93 s (5 steps) to 2.7 min (6 steps) on 16 vCPUs (AMD EPYC), summing to 6.8 min.", "Together these used 4.2 vCPU-hours.", "Its runs, timed or not, include those on the perfect crystal, but not any shared ones behind its elements' energies and its competing phases."]}}